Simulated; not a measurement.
{"formula": "CeAuSb2", "space_group": "P4/nmm", "property": "magnetic ground state among collinear orders", "method": {"name": "r²SCAN+rVV10", "program": "dft", "known_error": "On compounds of Ce, Yb and the actinides in our tests, it told rightly whether a magnet has a net moment or is an antiferromagnet in 29 of 41, and gave moments to 30 of 43 that have no magnetic order."}, "notes": ["The moments are spins alone, and a site's is that within a sphere whose radius is about 0.4 of its atom's shortest bond.", "The values with spin–orbit coupling rest on a further run, with no atom moved and the spins started along c. All the others leave it out. A small change in Ce's spin doesn't show that the coupling matters little.", "r²SCAN leaves the 4f electron of trivalent Ce at the Fermi level, which can make an insulator a metal. A partly filled 4f shell has several states in r²SCAN, and a calculation can end in one that is up to 0.1 eV per atom above the lowest.", "r²SCAN+rVV10 can give a metal moments that are too large, or that the real one lacks, and can choose the wrong order.", "The moment on Ce is the spin alone, without the orbital moment, which opposes the spin and is usually larger."], "caution": "Some of these results are doubtful; see the notes after them.", "values": {"magnetic_order": "antiferromagnetic", "kind_of_order_is_decided_in_this_method": false, "net_moment_μB_per_formula_unit": 0.0, "site_moments_μB": {"Ce": [0.93, -0.93]}, "with_spin_orbit": {"sizes_of_spin_moments_μB": {"Ce": 0.91}}, "without_it_on_the_same_k_points": {"sizes_of_spin_moments_μB": {"Ce": 0.92}}, "list_of_orders_from_another_structure_or_filling": [{"order": "spins opposed in half of the Ce–Ce pairs at 4.42 Å, half at 5.91 Å and half at 6.05 Å", "energy_meV_per_magnetic_atom": -63}, {"order": "spins opposed in all of the Ce–Ce pairs at 4.42 Å, half at 5.91 Å and half at 6.05 Å", "energy_meV_per_magnetic_atom": -13.6}, {"order": "the ground state's order (spins opposed in none of the Ce–Ce pairs at 4.42 Å, all at 5.91 Å and all at 6.05 Å)", "energy_meV_per_magnetic_atom": -11.7}, {"order": "spins opposed in none of the Ce–Ce pairs at 4.42 Å, none at 5.91 Å and all at 6.05 Å", "energy_meV_per_magnetic_atom": -7.6}, {"order": "parallel spins", "energy_meV_per_magnetic_atom": 0}]}, "measured": ["The measured magnetic order is antiferromagnetic, a spin-density wave with k = (0.137, 0.137, 1/2), at 1.7 K, by neutron diffraction, on a single crystal (Waite et al., arXiv:2202.11569, 2022).", "The measured ordered moment of its Ce atoms is 1.8 ± 0.2 μB, the amplitude of a sinusoidal spin-density wave, at 2 K, by neutron diffraction, on a single crystal (Marcus et al., arXiv:1707.01611, 2017). In Ce the orbital moment opposes the spin and is often the larger, so the measured moment can't be compared with a calculated spin, and any nearness of the two is chance.", "A real order can be non-collinear, or repeat over a longer distance than any of the few arrangements that are calculated.", "An ordered moment that is measured by neutrons includes the orbital part, and in an antiferromagnet is lowered by zero-point fluctuations of the spins, while a calculated one is the spin within a sphere.", "Measured: saturation moment per atom 0.41 μB (single crystal, in a saturating field, along c, saturation magnetization near 7 T along the easy c axis).", "Measured: saturation moment per atom 0.4125 μB (single crystal, in a saturating field, along c, 1.5 K, vibrating sample magnetometry up to 30 T)."], "structure": {"origin_choice": 2, "cell": {"a": 4.418, "c": 10.281}, "sites": [["Ce", "2c", 0.25, 0.25, 0.2539], ["Au", "2a", 0.75, 0.25, 0], ["Sb", "2b", 0.75, 0.25, 0.5], ["Sb", "2c", 0.25, 0.25, 0.8237]], "relaxed_in": "r²SCAN+rVV10", "starting_structure": "a calculated one from the Materials Project"}, "ground_state": {"method": "r²SCAN+rVV10", "program": "dft", "energy_above_hull_meV_per_atom": 8}, "notes_on_the_results": {"notes": ["By their coarse meshes of k-points, the list's energies can be several meV off.", "The magnetic order is undecided, since the lowest states are too close to rank with confidence. One of them has a net moment of 0.8 μB per formula unit, and the values are for another. Spins are parallel out to 4.42 Å, and opposed in all of the Ce–Ce pairs at 5.95 Å and in all at 6.08 Å. The spins form alternating (001) layers, 5.1 to 5.2 Å apart.", "This is the lowest state found from seven collinear starts. The list's distances and energies, per Ce, are from rougher runs with fewer k-points, on the structure to which parallel spins first relaxed. With the two compared states relaxed and with the full k-points, this state lies 2.1 meV per Ce below parallel spins. The order that is lowest in the list ends 10.3 meV per Ce above this one. The list leaves out further states, from −4.3 up.", "Parallel spins gain 80 meV per Ce by a distortion that changes the crystal's symmetry, to which an opposed order led, and the comparison allows for that. Much of that gain may come from another filling of the f orbitals, and not from the atoms' moves.", "A distortion to a lower symmetry strains the crystal by up to 0.3%, which is averaged out in the structure that is given.", "The list is from before parallel spins gained 80 meV per Ce, so its differences hold much of that gain, and aren't couplings of the spins."]}}